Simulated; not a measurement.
{"material": "amorphous C₄₀Si₂₅N₁₉H₁₆ at 2.214 g/cm³", "family": "covalent amorphous films", "design": {"base": "C", "second": "Si", "second_percent": 25, "third": "N", "third_percent": 19, "fourth": "H", "fourth_percent": 16, "packing": 79}, "nominal_atomic_percent": {"C": 40.0, "H": 16.0, "N": 19.0, "Si": 25.0}, "method": "Learned potentials (NEPs) cooled 6 melts of about 114 atoms (starting temperature 3600 to 4000 K) at 8.4 to 35 K/ps, at the design's density. Of several coolings of each, the amorphous one of lowest energy was annealed by the learned potential PET-MAD. The amorphous ones were 6 from NEP89. r²SCAN+rVV10 then relaxed each glass's atoms at 0 K. Springs hindered gas molecules from forming while it was hot, and where there is Si they also hinder any O from bonding to C or H. The density is an input. So fast a quench leaves far more dangling bonds than a real film has, and the composition may really crystallise or unmix. VASP then calculated the cells in r²SCAN+rVV10 at one k-point, without spin. A cell counts as relaxed if no force is over 0.15 eV/Å. A learned potential proposes how the ions follow a strain or a field, and directions in which it slides are pinned. That can leave one cell's modulus a fifth too high. The moduli are Voigt's averages, an upper bound. Neighbours are counted within 0.4 Å of the sum of their covalent radii but not across four-membered rings, and their means are over the atoms other than hydrogen. The mean bond length averages each kind of bond's median, and leaves out bonds to hydrogen. The formation energy is from the elements' crystals and molecules, whose runs had their own cutoff and k-meshes, with no correction. The electrons' responses are plain r²SCAN's. The spectrum is of independent electrons on a finer mesh, with the empty bands raised by HSE06's shift. The index is at 633 nm, from ε∞ in a finite field, with that spectrum's dispersion. A defect's absorption can pull a cell's index below √ε∞.", "check_against_measurements": {"summary": "Against measurements on deposited films, at their measured densities, this method's mean error, and its root-mean-square error in a change, were: Young's modulus 15% high and 31% (9 cases, and 4 with no value); index 31% high and 76% (10 cases, and 7 with no value); dielectric constant κ 4% low and 23% (13 cases, and 1 with no value). Over amorphous materials of all sorts, they were 1% high and 2% for 50 bond lengths, and 1% high and 13% for 53 coordination numbers. The index did no better than predicting no change. No formation energy or thermal conductivity was compared.", "properties": {"Young's modulus": {"bar": "missed, with an error in a change of 31%, against a bar of 22% and 143% for predicting no change", "least_change_taken_as_resolved": "37%"}, "dielectric constant κ": {"bar": "missed, with an error in a change of 23%, against a bar of 15% and 40% for predicting no change", "least_change_taken_as_resolved": "27%"}, "mean bond length": {"bar": "missed, with an error in a change of 2.7% among films, against a bar of 2% and 22% for predicting no change", "least_change_taken_as_resolved": "4%"}, "mean coordination number": {"bar": "missed, with an error in a change of 13% (15% among films), against a bar of 10% and 69% for predicting no change", "least_change_taken_as_resolved": "17%"}}, "failed": {"refractive index": "an error in a change of 76%, against a bar of 3.5% and 18% for predicting no change"}}, "density_g_per_cm3": {"mean": 2.214, "standard_error": 0.0, "cells": 6}, "youngs_modulus_gpa": {"mean": 148.957, "standard_error": 3.138, "cells": 6}, "mean_coordination": {"mean": 3.388, "standard_error": 0.014, "cells": 6}, "mean_bond_length_angstrom": {"mean": 1.714, "standard_error": 0.004, "cells": 6}, "formation_energy_ev_per_atom": {"mean": -0.08, "standard_error": 0.01, "cells": 6}, "pressure_gpa": {"mean": -2.632, "standard_error": 0.609, "cells": 6}, "reuss_lower_bound_on_youngs_modulus_gpa": 140.672, "neighbours": {"C": {"C": {"number": 1.869, "median_distance_angstrom": 1.45}, "H": {"number": 0.343, "median_distance_angstrom": 1.094}, "N": {"number": 0.051, "median_distance_angstrom": 1.431}, "Si": {"number": 1.004, "median_distance_angstrom": 1.889}}, "H": {"C": {"number": 0.855, "median_distance_angstrom": 1.094}, "N": {"number": 0.064, "median_distance_angstrom": 1.011}, "Si": {"number": 0.082, "median_distance_angstrom": 1.472}}, "N": {"C": {"number": 0.108, "median_distance_angstrom": 1.431}, "H": {"number": 0.054, "median_distance_angstrom": 1.011}, "Si": {"number": 2.777, "median_distance_angstrom": 1.755}}, "Si": {"C": {"number": 1.608, "median_distance_angstrom": 1.889}, "H": {"number": 0.053, "median_distance_angstrom": 1.472}, "N": {"number": 2.111, "median_distance_angstrom": 1.755}, "Si": {"number": 0.152, "median_distance_angstrom": 2.355}}}, "notes_on_the_results": {"remarks": ["Cell 1 gave no response to a field. Its gap in r²SCAN is under 0.25 eV, which is too narrow for a finite field.", "Cell 2 gave no response to a field. Its ε∞ was very uneven or far too large, as a level in the gap can make it, and is left out.", "Cell 3 gave no response to a field. Its gap in r²SCAN is under 0.25 eV, which is too narrow for a finite field.", "Cell 4 gave no response to a field. Its gap in r²SCAN is under 0.25 eV, which is too narrow for a finite field.", "HSE06's highest filled and lowest empty levels at Γ, which may be a defect's, lie 0.47, 0.58, 0.15, 0.31 eV apart in the cells. It puts the six levels on each side of the gap 0.62 eV further apart, on average, than r²SCAN does."]}, "run_times": ["melt and quenches on learned NEPs in LAMMPS, and an anneal on PET-MAD-S 1.6, 6 runs (113 to 115 atoms): 5,341 to 6,718 s each on 4 vCPUs (AMD EPYC).", "r²SCAN+rVV10 relaxation in VASP, 6 runs (113 to 115 atoms): 482 to 1,259 s each on 16 vCPUs (AMD EPYC, Intel Xeon).", "r²SCAN response to a field in VASP, with no result, 3 runs: 81 to 86 s each on 16 vCPUs (AMD EPYC).", "r²SCAN+rVV10 elastic constants in VASP, 6 runs (113 to 115 atoms): 1,056 to 1,531 s each on 16 vCPUs (AMD EPYC, Intel Xeon).", "HSE06 levels in VASP, 4 runs (113 to 115 atoms): 101 to 910 s each on 16 vCPUs (AMD EPYC).", "r²SCAN optical spectrum in VASP, 4 runs (113 to 115 atoms): 612 to 961 s each on 16 vCPUs (AMD EPYC).", "r²SCAN response to a field in VASP (113 atoms): 2,004 s on 16 vCPUs (AMD EPYC).", "r²SCAN+rVV10 force constants in VASP (113 atoms): 845 s on 16 vCPUs (AMD EPYC)."]}